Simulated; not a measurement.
{"formula": "K2ScPuO6", "space_group": "Fm-3m", "property": "effective masses", "method": {"name": "r²SCAN without spin–orbit coupling or phonons, as the bare bands' conductivity masses, averaged over each edge's carriers at 300 K", "program": "The DFT code and BoltzTraP2 26.3.1"}, "notes": ["The distance to the next band is the least at one k-point, among the states within 0.1 eV of the edge.", "The masses are averaged over magnetic domains.", "The moments are held in their order, which a real crystal may have lost at 300 K. Another order, even of nearly the same energy, can halve or double a heavy mass.", "In reality an actinide's 5f bands are much changed by spin–orbit coupling and by correlation, which are left out, so the figures for any edge that is made of them are only a rough guide.", "The remaining notes are on the crystal's structure and ground state.", "A partly filled 5f shell has several states in r²SCAN, and a calculation can end in one that is up to 0.1 eV per atom above the lowest, with another gap and another ranking of the magnetic orders.", "r²SCAN puts the filled 5f levels of plutonium too high and the empty ones too low, so the real gap may be much wider than r²SCAN's, as it was by 1.5 to 2 eV in our tests of three dioxides.", "With spin–orbit coupling a gap in r²SCAN is usually too narrow, so it needn't be nearer the real one than the gap without.", "r²SCAN can choose the wrong magnetic order, or give one to a crystal that really has none."], "caution": "Some of these results are doubtful; see the notes after them.", "structure": {"cell": {"a": 8.23}, "sites": [["K", "8c", 0.25, 0.25, 0.25], ["Sc", "4a", 0, 0, 0], ["Pu", "4b", 0.5, 0.5, 0.5], ["O", "24e", 0.2566, 0, 0]], "relaxed_in": "r²SCAN", "starting_structure": "a calculated one from the Alexandria database"}, "values": {"electron_mass_mₑ": 8.5, "electron_density_of_states_mass_mₑ": 17, "effective_density_of_conduction_states_at_300_K_per_cm3": 1.8e+21, "distance_to_the_next_conduction_band_of_its_spin_eV": 0.0, "hole_mass_mₑ": 6.5, "hole_density_of_states_mass_mₑ": 27, "effective_density_of_valence_states_at_300_K_per_cm3": 3.5e+21, "distance_to_the_next_valence_band_of_its_spin_eV": 0.0}, "ground_state": {"method": "r²SCAN", "program": "dft", "energy_above_hull_meV_per_atom": 0, "magnetic_order": "antiferromagnetic"}, "notes_on_the_results": {"notes": ["Two bands of one spin meet at the conduction bottom, to within 5 meV.", "Three bands of one spin meet at the valence top, to within 5 meV.", "HSE06 puts a band edge in another valley, so the masses may differ from these.", "The magnetic cell is twice as large as the crystal's primitive cell. That folds the bands, so the next band can be the same one, brought from another wavevector.", "The remaining notes are on the crystal's structure and ground state.", "The ground state's moments on plutonium are the spins alone, without the orbital moments that spin–orbit coupling brings. The real moments on plutonium, and their order, may be quite different, or they may vanish."], "on_the_method": {"known_error": "We have no test on magnets or on bands as narrow as its electrons' and holes', whose masses depend strongly on the functional, and whose real carriers often hop as small polarons."}}, "run_times": {"this_property": ["r²SCAN single point with band energies, 6 runs (20 atoms, 256 k-points, spin-polarised): from 33 s (bands at 28 k-points) to 2.2 min (bands at 258 k-points) on 16 vCPUs (Intel Xeon), summing to 8.6 min.", "BoltzTraP2, band interpolation and Boltzmann transport (20 atoms, 30 bands, 577 irreducible k-points): 37 s on 4 vCPUs (AMD EPYC).", "Together these used 2.3 vCPU-hours."]}}